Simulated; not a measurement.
{"material": "amorphous Ti₆₅Hf₂₃Nb₁₂ oxide", "family": "optical oxide films and glasses", "design": {"base": "Ti", "second": "Nb", "second_percent": 12, "third": "Hf", "third_percent": 23, "fourth": null, "fourth_percent": 0}, "nominal_atomic_percent": {"Hf": 7.52, "Nb": 3.92, "O": 67.32, "Ti": 21.24}, "method": "One cell of this glass, which learned potentials quenched from the melt and DFT then relaxed. One cell's values scatter about the glass's. Springs kept the hot anions from pairing. So fast a quench leaves more disorder than a real glass has, and the composition may really crystallise or unmix. VASP then calculated the cells in r²SCAN+rVV10 at one k-point, without spin. A cell counts as relaxed if no force is over 0.15 eV/Å. A learned potential proposes how the ions follow a strain or a field, and directions in which it slides are pinned. That can leave one cell's modulus a fifth too high. The moduli are Voigt's averages, an upper bound. Neighbours are counted within 1.32 times the cation's usual distance to its three nearest anions, and their means are over the cations. The mean bond length averages each kind of bond's median. The formation energy is from the elements' crystals and molecules, whose runs had their own cutoff and k-meshes, with no correction. The electrons' responses are plain r²SCAN's. The spectrum is of independent electrons on a finer mesh, with the empty bands raised by HSE06's shift. Tauc's line is fitted where α is 30,000 to 200,000 per cm, and no gap is given where it ends well below the cells' lowest transitions. The index is at 633 nm, from ε∞ in a finite field, with that spectrum's dispersion.", "check_against_measurements": {"summary": "Against measurements on dense films and bulk glasses of oxides and oxynitrides, this method's mean error, and its root-mean-square error in a change, were: density 1% low and 5% (45 cases); Young's modulus 18% low and 21% (29 cases); index 1% high and 3% (34 cases); dielectric constant κ 3% low and 37% (76 cases); Tauc gap 13% low and 23% (31 cases, and 1 with no value). Over amorphous materials of all sorts, they were 1% high and 2% for 50 bond lengths, and 1% high and 13% for 53 coordination numbers. No formation energy or thermal conductivity was compared.", "properties": {"density": {"bar": "met", "least_change_taken_as_resolved": "12%"}, "Young's modulus": {"bar": "missed, with an error in a change of 21% (23% among films), against a bar of 11% and 64% for predicting no change", "least_change_taken_as_resolved": "26%"}, "refractive index": {"bar": "missed, with an error in a change of 4.1% among films, against a bar of 3.5% and 19% for predicting no change", "least_change_taken_as_resolved": "7%"}, "dielectric constant κ": {"bar": "missed, with an error in a change of 37% (45% among films), against a bar of 15% and 90% for predicting no change", "least_change_taken_as_resolved": "57%"}, "Tauc gap": {"bar": "missed, with an error in a change of 23%, against a bar of 9% and 39% for predicting no change", "least_change_taken_as_resolved": "26%"}, "mean bond length": {"bar": "missed, with an error in a change of 2.7% among films, against a bar of 2% and 22% for predicting no change", "least_change_taken_as_resolved": "4%"}, "mean coordination number": {"bar": "missed, with an error in a change of 13% (15% among films), against a bar of 10% and 69% for predicting no change", "least_change_taken_as_resolved": "17%"}}}, "atoms_in_the_cell": {"Hf": 7, "Nb": 4, "O": 68, "Ti": 22}, "density_g_per_cm3": 5.174, "youngs_modulus_gpa": 123.826, "mean_coordination": 5.848, "mean_bond_length_angstrom": 1.995, "formation_energy_ev_per_atom": -3.321, "bulk_modulus_gpa": 99.324, "shear_modulus_gpa": 47.912, "failures": [], "structure_from_the_learned_potential": {"cubic_cell_side_angstrom": 10.627, "positions_angstrom": {"Hf": [[2.987, 6.099, 5.728], [2.055, 9.59, 6.284], [1.111, 5.119, 3.095], [6.363, 0.687, 9.307], [0.644, 2.055, 8.259], [7.272, 3.202, 1.567], [2.952, 2.806, 5.923]], "Nb": [[2.325, 8.606, 2.947], [5.796, 7.314, 3.413], [10.327, 4.794, 6.824], [8.169, 7.952, 5.627]], "O": [[0.623, 8.586, 6.997], [2.846, 10.444, 2.495], [8.781, 9.697, 1.75], [9.027, 7.343, 0.784], [5.36, 3.0, 2.45], [7.501, 6.529, 4.208], [6.811, 2.664, 6.094], [8.672, 4.185, 6.024], [9.63, 3.386, 8.215], [0.839, 5.173, 0.959], [1.77, 0.565, 9.215], [0.944, 3.362, 6.616], [4.613, 3.037, 4.666], [6.648, 7.257, 6.827], [9.93, 6.24, 3.03], [6.329, 4.497, 0.394], [3.523, 8.114, 5.868], [7.042, 7.294, 9.777], [4.765, 5.956, 4.665], [4.158, 8.178, 2.944], [5.16, 0.508, 4.715], [2.052, 6.797, 3.849], [2.668, 2.72, 8.23], [7.869, 0.432, 4.939], [4.398, 1.263, 9.74], [10.623, 4.699, 4.726], [4.271, 6.992, 0.304], [3.163, 4.678, 2.024], [1.534, 9.365, 4.391], [6.14, 2.809, 8.681], [7.903, 9.975, 9.958], [7.347, 1.632, 0.166], [0.807, 8.305, 1.8], [5.231, 0.514, 1.924], [9.936, 0.885, 9.691], [3.486, 9.683, 7.797], [4.811, 7.621, 8.252], [10.329, 0.596, 7.181], [7.475, 4.954, 8.115], [5.178, 9.647, 10.277], [6.657, 8.122, 1.97], [4.979, 5.271, 9.066], [1.004, 3.089, 2.446], [0.837, 3.176, 10.07], [9.109, 8.788, 4.057], [2.217, 7.444, 9.13], [5.949, 10.201, 7.358], [2.67, 9.408, 0.207], [10.487, 8.957, 9.411], [2.593, 4.45, 4.532], [8.027, 4.012, 3.236], [2.79, 1.795, 1.191], [1.265, 6.074, 6.829], [7.846, 1.109, 7.908], [6.175, 8.566, 4.941], [8.541, 9.078, 7.052], [10.599, 0.788, 3.868], [2.133, 0.95, 6.595], [4.538, 1.834, 7.027], [2.643, 1.717, 4.087], [10.266, 5.814, 8.732], [3.587, 3.878, 10.305], [8.55, 1.513, 2.282], [0.342, 0.41, 1.238], [3.789, 4.537, 6.889], [9.326, 6.595, 6.049], [8.918, 3.961, 0.525], [5.467, 5.678, 2.374]], "Ti": [[7.595, 8.392, 0.416], [4.46, 1.495, 3.407], [0.944, 10.084, 10.405], [4.427, 4.464, 3.492], [9.224, 10.373, 8.209], [5.196, 8.605, 6.733], [10.259, 4.617, 10.303], [3.96, 0.211, 0.767], [4.399, 3.612, 8.5], [2.144, 3.461, 0.779], [6.435, 0.937, 5.992], [1.36, 1.304, 2.765], [8.952, 0.147, 3.557], [7.702, 3.21, 7.594], [8.912, 0.612, 0.652], [3.881, 8.246, 9.767], [0.668, 7.407, 8.376], [8.771, 5.124, 4.327], [6.386, 6.319, 8.44], [4.721, 5.192, 0.534], [3.423, 0.865, 8.165], [9.73, 7.91, 2.345]]}}, "structure_relaxed_by_dft": {"cubic_cell_side_angstrom": 10.648, "positions_angstrom": {"Hf": [[2.971, 6.101, 5.747], [2.043, 9.597, 6.353], [1.107, 5.095, 3.11], [6.371, 0.671, 9.326], [0.627, 2.079, 8.281], [7.306, 3.211, 1.544], [2.958, 2.81, 5.923]], "Nb": [[2.304, 8.587, 2.995], [5.789, 7.344, 3.429], [10.342, 4.787, 6.808], [8.189, 7.965, 5.638]], "O": [[0.571, 8.603, 7.026], [2.696, 10.386, 2.388], [8.813, 9.719, 1.743], [9.037, 7.356, 0.767], [5.412, 3.064, 2.463], [7.499, 6.543, 4.231], [6.846, 2.651, 6.12], [8.657, 4.242, 6.037], [9.625, 3.377, 8.19], [0.84, 5.189, 0.975], [1.744, 0.574, 9.193], [0.964, 3.366, 6.632], [4.668, 3.118, 4.713], [6.669, 7.266, 6.848], [9.938, 6.222, 3.033], [6.377, 4.546, 0.398], [3.506, 8.116, 5.93], [7.033, 7.328, 9.797], [4.741, 5.994, 4.67], [4.155, 8.208, 2.966], [5.265, 0.562, 4.816], [2.032, 6.778, 3.872], [2.649, 2.72, 8.267], [7.981, 0.436, 4.954], [4.405, 1.229, 9.75], [10.633, 4.709, 4.754], [4.255, 6.993, 0.286], [3.166, 4.684, 2.022], [1.575, 9.376, 4.449], [6.159, 2.809, 8.722], [7.92, 9.994, 9.971], [7.332, 1.623, 0.179], [0.779, 8.311, 1.838], [5.152, 0.541, 1.991], [9.92, 0.923, 9.689], [3.474, 9.699, 7.858], [4.823, 7.63, 8.269], [10.38, 0.581, 7.197], [7.496, 4.963, 8.165], [5.189, 9.66, 10.341], [6.7, 8.139, 2.002], [4.991, 5.263, 9.067], [1.059, 3.08, 2.447], [0.837, 3.228, 10.07], [9.114, 8.791, 4.048], [2.212, 7.451, 9.112], [5.936, 10.212, 7.412], [2.667, 9.427, 0.124], [10.502, 9.003, 9.418], [2.588, 4.44, 4.541], [8.056, 4.013, 3.23], [2.728, 1.76, 1.085], [1.239, 6.099, 6.822], [7.853, 1.094, 7.904], [6.17, 8.597, 4.974], [8.516, 9.148, 7.037], [0.029, 0.753, 3.821], [2.184, 0.944, 6.567], [4.527, 1.912, 7.092], [2.765, 1.695, 4.03], [10.294, 5.795, 8.739], [3.631, 3.86, 10.342], [8.562, 1.503, 2.285], [0.314, 0.441, 1.197], [3.748, 4.549, 6.903], [9.361, 6.64, 6.084], [8.954, 3.938, 0.518], [5.454, 5.728, 2.374]], "Ti": [[7.606, 8.417, 0.419], [4.595, 1.571, 3.513], [0.946, 10.119, 10.407], [4.426, 4.506, 3.49], [9.278, 10.361, 8.225], [5.207, 8.623, 6.749], [10.292, 4.653, 10.34], [3.935, 0.198, 0.773], [4.388, 3.6, 8.503], [2.155, 3.471, 0.767], [6.597, 0.906, 6.068], [1.408, 1.268, 2.71], [9.016, 0.14, 3.534], [7.712, 3.224, 7.634], [8.918, 0.612, 0.635], [3.886, 8.268, 9.767], [0.656, 7.394, 8.375], [8.769, 5.139, 4.324], [6.396, 6.329, 8.464], [4.748, 5.206, 0.52], [3.426, 0.878, 8.177], [9.727, 7.897, 2.355]]}}, "run_times": ["melt and quench on the learned potential PET-MAD-S 1.6 (with VASP's single points, to correct its pressure), 6 runs (98 to 101 atoms): 3,527 to 4,049 s each on 4 vCPUs (Intel Xeon).", "r²SCAN+rVV10 relaxation in VASP, 6 runs (98 to 101 atoms): 466 to 4,098 s each on 16 vCPUs (AMD EPYC, Intel Xeon).", "r²SCAN response to a field in VASP, 4 runs (98 to 101 atoms): 1,059 to 1,746 s each on 16 vCPUs (AMD EPYC, Intel Xeon).", "r²SCAN+rVV10 force constants in VASP, 4 runs (98 to 101 atoms): 659 to 1,188 s each on 16 vCPUs (AMD EPYC, Intel Xeon).", "r²SCAN+rVV10 elastic constants in VASP, 6 runs (98 to 101 atoms): 1,064 to 2,760 s each on 16 vCPUs (AMD EPYC, Intel Xeon).", "HSE06 levels in VASP, 4 runs (98 to 101 atoms): 210 to 270 s each on 16 vCPUs (AMD EPYC, Intel Xeon).", "r²SCAN optical spectrum in VASP, 4 runs (98 to 101 atoms): 622 to 1,339 s each on 16 vCPUs (AMD EPYC, Intel Xeon)."]}